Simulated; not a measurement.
{"material": "amorphous Ti₇₉La₁₃Nb₈ oxide", "family": "optical oxide films and glasses", "design": {"base": "Ti", "second": "Nb", "second_percent": 8, "third": "La", "third_percent": 13, "fourth": null, "fourth_percent": 0}, "nominal_atomic_percent": {"La": 4.37, "Nb": 2.69, "O": 66.39, "Ti": 26.55}, "method": "The learned potential PET-MAD-S 1.6 cooled 6 melts of about 100 atoms (starting temperature 2800 to 3300 K) at 61 to 73 K/ps, with its pressure corrected to DFT's, to 45% of their starting temperature, and then to 300 K in a few ps. r²SCAN+rVV10 then relaxed each glass's atoms and volume at 0 K. Springs kept the hot anions from pairing. So fast a quench leaves more disorder than a real glass has, and the composition may really crystallise or unmix. VASP then calculated the cells in r²SCAN+rVV10 at one k-point, without spin. A learned potential proposes how the ions follow a strain or a field, and directions in which it slides are pinned. That can leave one cell's modulus a fifth too high. The moduli are Voigt's averages, an upper bound. Neighbours are counted within 1.32 times the cation's usual distance to its three nearest anions, and their means are over the cations. The mean bond length averages each kind of bond's median. The formation energy is from the elements' crystals and molecules, with no correction. The electrons' responses are plain r²SCAN's. The spectrum is of independent electrons on a finer mesh, with the empty bands raised by HSE06's shift. Tauc's line is fitted where α is 30,000 to 200,000 per cm, and no gap is given where it ends well below the cells' lowest transitions. The index is at 633 nm, from ε∞ in a finite field, with that spectrum's dispersion.", "check_against_measurements": {"summary": "Against measurements on dense films and bulk glasses of oxides and oxynitrides, this method's mean error, and its root-mean-square error in a change, were: density 1% low and 5% (45 cases); Young's modulus 18% low and 21% (29 cases); index 1% high and 3% (34 cases); dielectric constant κ 3% low and 37% (76 cases); Tauc gap 13% low and 23% (31 cases, and 1 with no value). Over amorphous materials of all sorts, they were 1% high and 2% for 50 bond lengths, and 1% high and 13% for 53 coordination numbers. No formation energy or thermal conductivity was compared.", "properties": {"density": {"bar": "met", "least_change_taken_as_resolved": "12%"}, "Young's modulus": {"bar": "missed, with an error in a change of 21% (23% among films), against a bar of 11% and 64% for predicting no change", "least_change_taken_as_resolved": "26%"}, "refractive index": {"bar": "missed, with an error in a change of 4.1% among films, against a bar of 3.5% and 19% for predicting no change", "least_change_taken_as_resolved": "7%"}, "dielectric constant κ": {"bar": "missed, with an error in a change of 37% (45% among films), against a bar of 15% and 90% for predicting no change", "least_change_taken_as_resolved": "57%"}, "Tauc gap": {"bar": "missed, with an error in a change of 23%, against a bar of 9% and 39% for predicting no change", "least_change_taken_as_resolved": "26%"}, "mean bond length": {"bar": "missed, with an error in a change of 2.7% among films, against a bar of 2% and 22% for predicting no change", "least_change_taken_as_resolved": "4%"}, "mean coordination number": {"bar": "missed, with an error in a change of 13% (15% among films), against a bar of 10% and 69% for predicting no change", "least_change_taken_as_resolved": "17%"}}}, "density_g_per_cm3": {"mean": 4.446, "standard_error": 0.04, "cells": 6}, "youngs_modulus_gpa": {"mean": 115.441, "standard_error": 4.622, "cells": 6}, "refractive_index": {"mean": 2.371, "standard_error": 0.02, "cells": 4}, "static_dielectric_constant": {"mean": 32.048, "standard_error": 2.101, "cells": 4}, "tauc_gap_ev": {"mean": 4.039, "standard_error": 0.015, "cells": 4}, "mean_coordination": {"mean": 6.01, "standard_error": 0.063, "cells": 6}, "mean_bond_length_angstrom": {"mean": 2.046, "standard_error": 0.009, "cells": 6}, "formation_energy_ev_per_atom": {"mean": -3.346, "standard_error": 0.007, "cells": 6}, "neighbours": {"La": {"O": {"number": 8.346, "median_distance_angstrom": 2.527}}, "Nb": {"O": {"number": 6.0, "median_distance_angstrom": 1.997}}, "O": {"La": {"number": 0.544, "median_distance_angstrom": 2.527}, "Nb": {"number": 0.241, "median_distance_angstrom": 1.997}, "Ti": {"number": 2.258, "median_distance_angstrom": 1.935}}, "Ti": {"O": {"number": 5.631, "median_distance_angstrom": 1.935}}}, "spectrum": {"note": "Near and below the gap it includes the defect states that so fast a quench leaves.", "photon_energy_ev": [3.0, 3.5, 4.0, 4.5, 5.0, 5.5, 6.0, 6.5, 7.0], "epsilon_2": [0.0, 0.0, 0.014, 1.017, 3.761, 6.156, 6.822, 6.354, 5.797]}, "notes_on_the_results": {"remarks": ["HSE06's highest filled and lowest empty levels at Γ, which may be a defect's, lie 4.08, 4.13, 3.77, 4.06 eV apart in the cells. It puts the six levels on each side of the gap 1.17 eV further apart, on average, than r²SCAN does.", "Tauc's line is fitted to the cells' mean r²SCAN spectrum of independent electrons, raised by that much, where α is 30,000 to 200,000 cm⁻¹. α first reaches 10,000 cm⁻¹ at 4.20 eV and 100,000 cm⁻¹ at 4.60 eV.", "The cells' own indices are 2.390, 2.412, 2.317, 2.363, and those cells' mean density is 4.462 g/cm³."]}, "run_times": ["melt and quench on the learned potential PET-MAD-S 1.6 (with VASP's single points, to correct its pressure), 6 runs (98 to 104 atoms): 7,316 to 7,815 s each on 4 vCPUs (AMD EPYC).", "r²SCAN+rVV10 relaxation in VASP, 6 runs (98 to 104 atoms): 441 to 4,825 s each on 16 vCPUs (AMD EPYC, Intel Xeon).", "r²SCAN response to a field in VASP, 4 runs (98 to 104 atoms): 2,975 to 3,770 s each on 16 vCPUs (AMD EPYC).", "r²SCAN+rVV10 force constants in VASP, 4 runs (98 to 104 atoms): 729 to 1,603 s each on 16 vCPUs (AMD EPYC).", "r²SCAN+rVV10 elastic constants in VASP, 6 runs (98 to 104 atoms): 1,124 to 3,447 s each on 16 vCPUs (AMD EPYC).", "HSE06 levels in VASP, 4 runs (98 to 104 atoms): 361 to 482 s each on 16 vCPUs (AMD EPYC).", "r²SCAN optical spectrum in VASP, 4 runs (98 to 104 atoms): 788 to 1,406 s each on 16 vCPUs (AMD EPYC)."]}